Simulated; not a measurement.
{"formula": "Cd2Sn2SbP3", "space_group": "C2", "property": "point defect", "of": {"defect": "Cd vacancy"}, "method": {"name": "HSE06 supercell at one k-point, with the atoms held where r²SCAN+rVV10 left them after a search in PBEsol, and corrected for its size", "program": "VASP 6.6.1, with our DFT code for the band gap and the permittivities, and pydefect 0.10.1 for the correction"}, "caution": "Some of these results are doubtful; see the notes after them.", "values": {"host_band_gap_eV": 0.8, "stable_charges": [0, -2], "further_charges_may_be_stable": true, "transition_levels": [{"charges": "0/-2", "above_valence_band_eV": 0.58, "below_conduction_band_eV": 0.22}]}, "structure": {"cell": {"a": 13.273, "b": 6.029, "c": 6.097, "beta": 116.65}, "sites": [["Cd", "4c", 0.1358, 0, 0.8632], ["Sn", "4c", 0.1286, 0.5332, 0.3909], ["Sb", "2a", 0, 0.2603, 0], ["P", "2b", 0, 0.7672, 0.5], ["P", "4c", 0.2505, 0.2739, 0.7393]], "relaxed_in": "r²SCAN+rVV10", "starting_structure": "a calculated one from the Open Quantum Materials Database"}, "ground_state": {"method": "r²SCAN+rVV10", "program": "our DFT code", "energy_above_hull_meV_per_atom": 25, "magnetic_order": "none"}, "notes_on_the_results": {"notes": ["Charges from +2 to −2 were calculated, in a supercell of 48 atoms whose images lie 11.3 Å apart. There, at one mean-value k-point, away from Γ, VASP relaxed 31 defect structures with PBEsol, and then, with r²SCAN+rVV10, the best at each charge that the defect held. A relaxation stops, often at its first step in the second functional, once it is predicted to gain under 4 meV more in the first or 8 meV in the second, and that gain is counted. One that runs out of steps may have up to 50 meV left. The size correction (after Kumagai and Oba) uses a static permittivity of 13.3 to 14.7 by axis, from our DFT code's perturbation theory with r²SCAN. That functional gives this crystal a direct gap of only 0.48 eV, so the permittivity is a rough one, from a coarse k-mesh that avoids the points of high symmetry.", "VASP then ran HSE06 on five of the defect's structures and on the perfect cell, with the atoms held. Those are the states that were stable in r²SCAN or might become so, and the hybrid hasn't tested any other charge. The valence-band top is the perfect cell's highest level, moved by r²SCAN's step from its k-point to the true top, and the gap of 0.8 eV is HSE06's by our DFT code. These values leave out spin–orbit coupling, which narrows the ground state's gap by 0.05 eV.", "A carrier is widely spread in the hybrid. In so small a cell its exchange with itself and the size correction then make its level too deep, so that isn't settled.", "A charge of +1 isn't counted, since its last carriers are probably the band's own, which only so small a cell holds near the defect.", "As the Fermi level rises through the gap, the defect's charge seems to go from +1 to 0, then −2. (+1/0) isn't settled, and came out 0.17 eV above the valence-band top and 0.63 eV below the conduction-band bottom. (0/−2) lies 0.58 eV above the valence-band top and 0.22 eV below the conduction-band bottom. It takes more than one electron at once (negative U), and there the charge −1 lies 0.15 eV higher.", "Counting from the valence-band top, the study from r²SCAN+rVV10's energies, in the same gap, has (0/−2) at 0.58 eV.", "At a charge of −2, its 3 nearest P (at first 2.56 to 2.59 Å away) move about 0.2 Å inwards, and its nearest Sb (at first 2.78 Å away) moves about 0.65 Å inwards. At a charge of 0, one Sb atom nearby moves 2.1 Å, into the empty site, and then has 3 P at 2.66 to 2.70 Å. At a charge of +1, with one unpaired electron and 42% of the atoms' spin on two Sn, one Sb atom nearby moves 2.3 Å, into the empty site, and then has 3 P at 2.61 to 2.65 Å.", "At a charge of +1 a carrier has a wide orbital, which in so small a cell gains up to 0.10 eV too much by exchange with itself, so it may be bound that much less.", "At a charge of 0 or above, the vacancy's holes can bond the anions around it in many ways. So further starting structures brought those anions together, or moved one towards the empty site. The most promising new structures, if any, were also relaxed in r²SCAN+rVV10, and count where it finds them clearly lower. A still lower one isn't ruled out. That near the conduction-band bottom, and at so high a charge, (0/−2) may not lie in the gap at all, given the error of the correction for the cell's size.", "At a charge of 0 and +1 it has in effect become Sb on Cd's site beside a vacancy of Sb. No barrier to that change was calculated, so a plain vacancy may persist, with other levels. Only the nearest neighbours are listed, so longer bonds may be left out.", "The study in r²SCAN has these doubts, which the hybrid hasn't tested. With the Fermi level at the valence-band top, Sn on Cd's site and a distant vacancy of Sn together cost 0.8 eV less, so there this vacancy may turn into such a pair.", "The remaining notes are on the crystal's structure and ground state.", "In r²SCAN+rVV10, a gap as narrow as this crystal's is often half the real one, or less."], "on_the_method": {"known_error": "This sort of defect wasn't checked systematically, but donors' levels deeper than 0.1 eV were 0.3 eV from measured ones on average, and anion vacancies' 0.5 eV."}}, "run_times": {"this_property": ["Our DFT code, r²SCAN single point, 2 runs (8 atoms): 21 s (50 k-points) and 29 s (200 k-points) on 4 vCPUs.", "Our DFT code, r²SCAN single point with band energies, 2 runs (8 atoms, 120 k-points): 11 s (bands at 5 k-points) and 71 s (bands at 180 k-points) on 4 vCPUs.", "Our DFT code, HSE06 single point with band energies (8 atoms, 75 k-points, bands at 1 k-point): 83 s on 16 vCPUs (AMD EPYC).", "Our DFT code, r²SCAN single point with band energies (8 atoms, 5×5×5 k-mesh, bands at 4 k-points): 10 s on 4 vCPUs (AMD EPYC 9R45).", "Our DFT code, r²SCAN DFPT permittivity and Born charges with their ground state (8 atoms, 48 k-points): 8.2 min on 4 vCPUs (Intel Xeon Platinum 8488C).", "Our DFT code, r²SCAN DFPT Γ-point phonons with their ground state (8 atoms, 48 k-points): 40 min on 4 vCPUs (Intel Xeon 6975P-C).", "pydefect, finite-size charge corrections, 28 runs: 2 to 3 s each on 4 vCPUs (AMD EPYC), summing to 58 s.", "Its runs, timed or not, include those on the perfect crystal, and the semilocal search for the defect's structures."]}}